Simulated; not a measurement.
{"formula": "Pt2Si", "space_group": "P-62m", "property": "vacancy", "of": {"defect": "Pt vacancy", "site": ["Pt", "3f", 0.3814, 0, 0], "charge": 0}, "method": {"name": "r²SCAN supercell, relaxed in a fixed cell", "program": "dft", "known_error": "In 25 pure metals the vacancy's energy was 0.3 eV from the measured one on average and up to 1.1 eV off; no alloy or metallic compound was checked, and of magnetic compounds only two oxides, whose O vacancies were 0.3 and 0.9 eV too high."}, "notes": ["It is in a supercell of 54 atoms that repeats every 9.7 Å.", "In the compound the chemical potential of Pt is at most its element's, and wherever it is lower, the vacancy costs less by as much.", "An element's sites are numbered in the order in which the structure lists them.", "The values leave out spin–orbit coupling.", "The remaining notes are on the crystal's structure and ground state.", "A real form can lie above another if it is made at high pressure or temperature. DFT can also misrank two forms, as r²SCAN puts rutile above anatase, and hcp Co above bcc."], "caution": "Some of these results are doubtful; see the notes after them.", "structure": {"cell": {"a": 6.473, "c": 3.612}, "sites": [["Pt", "3f", 0.3814, 0, 0], ["Pt", "3g", 0.7238, 0, 0.5], ["Si", "1a", 0, 0, 0], ["Si", "2d", "1/3", "2/3", 0.5]], "relaxed_in": "r²SCAN", "starting_structure": "a calculated one from the Materials Project"}, "values": {"formation_energy_with_its_atom_put_in_its_element_eV": 0.46, "the_same_with_no_atom_moved_eV": 0.91, "element_as": "fcc Pt (space group Fm-3m)", "change_of_net_moment_muB": 0.0}, "ground_state": {"method": "r²SCAN", "program": "dft", "energy_above_hull_meV_per_atom": 122, "magnetic_order": "none"}, "notes_on_the_results": {"notes": ["Another defect let the crystal relax to a form that is 15 meV per atom lower, so the crystal is unstable at 0 K, and these numbers are for the undistorted form.", "Of the sites that DFT relaxed, the cheapest is Pt1.", "Relaxing moves the nearest atoms: 5 Si by between 0.06 Å inwards and 0.09 Å outwards; 6 Pt by between 0.08 Å inwards and 0.06 Å outwards. The distances that shorten by 0.4 Å or more, to under 3.6 Å, are 2 Pt–Pt from 3.50 to 3.09 Å.", "A learned potential (PET-OMat) gave DFT its first guesses, and found no other low minimum by pushing the atoms around this vacancy. From the undistorted crystal, DFT reached the same energy. Also relaxed: Pt2, 0.23 eV higher (its largest move is Pt's 0.39 Å and its shortest new contact is Pt–Pt at 3.04 Å). That comparison is only on the relaxation's coarser k-points.", "The remaining notes are on the crystal's structure and ground state.", "The crystal lies 122 meV per atom above another structure of this formula, a measured one (COD 1539010) in space group I4/mmm."]}, "run_times": {"this_property": ["The learned potential PET-OMat, relaxations of a supercell with a vacancy (53 atoms, 2 defect positions): 57 s on 16 vCPUs (AMD EPYC).", "r²SCAN relaxation in a fixed cell, 5 runs (3×3×3 k-mesh): from 69 s (54 atoms, 5 steps) to 88 s (53 atoms, 7 steps) on 16 vCPUs (AMD EPYC), summing to 6.5 min.", "r²SCAN single point, 12 runs: from 34 s (53 atoms, 3×3×3 k-mesh) to 2.8 min (54 atoms, 175 k-points) on 16 vCPUs (AMD EPYC), summing to 18 min.", "r²SCAN single point, 2 runs (9 atoms): 6 s (162 k-points) and 90 s (1,050 k-points) on 4 vCPUs.", "Together these used 6.9 vCPU-hours.", "Its runs, timed or not, include those on the perfect crystal, but not any shared ones behind its element's energy."]}}